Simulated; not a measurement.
{"formula": "Sr2ZrRh4Sb3", "space_group": "P-4m2", "property": "Mössbauer parameters", "of": {"nucleus": "121Sb"}, "method": {"name": "r²SCAN", "program": "dft", "known_error": "In our tests its isomer shifts missed 16 measured ones by 0.5 mm/s on average, and its quadrupole couplings missed 83 measured ones of various elements, three of them Sb's, by 10% in the median."}, "notes": ["The parameters are for atoms at rest. Velocities are for the γ ray of 37.13 keV. The coupling is eQVzz, for the ground level's tabulated quadrupole moment Q of −543 mb (Stone, IAEA, INDC(NDS)-0833, 2021). A site's number counts its element's sites in the structure's order.", "The isomer shift is against InSb, from the density at the nucleus by a straight line that is fitted to the measured shifts of 16 sites. In our tests that line put InSb itself at +0.47 mm/s, and not at zero. How well it ranks similar crystals hasn't been tested.", "Spin–orbit coupling is left out, which can move the gradients at and beside Sb. In our tests it moved some heavy elements' by next to nothing, and Bi's in Bi₂Se₃ by over half."], "values": {"sites": {"Sb1": {"isomer_shift_mm_per_s": 2.65, "quadrupole_coupling_mm_per_s": -2.5, "Vzz_1e21_V_per_m2": 5.7, "asymmetry": 0, "Vzz_axis": "along c"}, "Sb2": {"isomer_shift_mm_per_s": 1.85, "quadrupole_coupling_mm_per_s": 3.22, "Vzz_1e21_V_per_m2": -7.33, "asymmetry": 0.51, "Vzz_axis": "along c (towards a neighbouring Rh)"}}, "mean_isomer_shift_mm_per_s": 2.12}, "structure": {"cell": {"a": 4.4, "c": 11.299}, "sites": [["Sr", "2g", 0, 0.5, 0.2586], ["Zr", "1a", 0, 0, 0], ["Rh", "1c", 0.5, 0.5, 0.5], ["Rh", "1d", 0, 0, 0.5], ["Rh", "2g", 0, 0.5, 0.8636], ["Sb", "1b", 0.5, 0.5, 0], ["Sb", "2g", 0, 0.5, 0.63]], "relaxed_in": "r²SCAN", "starting_structure": "a calculated one from the Alexandria database"}, "ground_state": {"method": "r²SCAN", "program": "dft", "energy_above_hull_meV_per_atom": 91, "magnetic_order": "none"}, "notes_on_the_results": {"notes": ["By Löwdin's projections, Sb1's valence shell holds 1.44 s and 3.61 p electrons, of which the p orbital along the axis of Vzz holds 1.18 electrons, and the two across it 1.21 each on average; Sb2's valence shell holds 1.45 s and 3.43 p electrons, of which the p orbital along the axis of Vzz holds 1.16 electrons, and the two across it 1.13 each on average. These counts move charge from anions to cations, so they compare only between sites with like neighbours, and to about 0.03 electron. In our tests an imbalance of under 0.2 electron followed the gradient poorly. In a few test crystals an s electron was worth about −19 mm/s of shift, and a p electron +1."]}, "run_times": {"this_property": ["r²SCAN single point with electric field gradients (10 atoms, 1,690 k-points): 38 s on 16 vCPUs (Intel Xeon).", "r²SCAN single point with electric field gradients (10 atoms, 800 k-points): 37 s on 4 vCPUs (AMD EPYC).", "r²SCAN single point (10 atoms, 384 k-points): 27 s on 4 vCPUs (AMD EPYC).", "Together these used 14 vCPU-minutes."]}}